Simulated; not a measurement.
{"formula": "Cs2KLuF6", "space_group": "I4/m", "property": "Bader charges", "method": {"name": "r²SCAN, with Bader's analysis of the density", "program": "our DFT code", "known_error": "In our tests on over 100 crystals, our DFT code's and VASP's mean charges of an element differed by 0.01 e in the median, and by about 0.3 e at most, in perchlorates, where our DFT code's match a calculation with all the electrons."}, "notes": ["A Bader charge is not an oxidation state: in a salt it's usually smaller, and in an alloy it also counts how the atoms share the space.", "Our own script averages the atoms' charges, and gives any maximum of the density on a bond between two like atoms of a non-metal or metalloid to those atoms.", "The remaining notes are on the crystal's structure and ground state.", "r²SCAN puts Lu's filled 4f levels above fluorine's 2p band, so a fluoride's gap can be too narrow in r²SCAN. In our tests two Lu fluorides' gaps lay 1.2 to 1.3 eV under those with Y in place of Lu, against 0.2 to 0.3 in HSE06.", "The gap of a halide in r²SCAN is typically 25 to 35% too narrow, by our tests."], "structure": {"cell": {"a": 6.608, "c": 9.403}, "sites": [["Cs", "4d", 0, 0.5, 0.25], ["K", "2a", 0, 0, 0], ["Lu", "2b", 0, 0, 0.5], ["F", "4e", 0, 0, 0.2734], ["F", "8h", 0.2482, 0.2988, 0]], "relaxed_in": "r²SCAN", "starting_structure": "a calculated one from the Alexandria database"}, "values": {"mean_charges_e": {"Cs": 0.92, "K": 0.89, "Lu": 2.32, "F": -0.84}, "mean_basin_volumes_Å3": {"Cs": 36.0, "K": 18.2, "Lu": 11.6, "F": 17.2}}, "ground_state": {"method": "r²SCAN", "program": "our DFT code", "energy_above_hull_meV_per_atom": 0, "magnetic_order": "none"}, "run_times": {"this_property": ["Our DFT code, r²SCAN single point with Bader charges (10 atoms, 200 k-points): 23 s on 4 vCPUs (Intel Xeon)."]}}